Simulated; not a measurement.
{"formula": "InAsS3", "space_group": "Pnma", "property": "point defect", "of": {"defect": "Mg on In's site"}, "method": {"name": "HSE06 supercell at one k-point, with the atoms held where r²SCAN+rVV10 left them after a search in PBEsol, and corrected for its size", "program": "VASP 6.6.1, with our DFT code for the band gap and the permittivities, and pydefect 0.10.1 for the correction"}, "notes": ["Charges from +1 to −1 were calculated, in a supercell of 60 atoms whose images lie 9.5 Å apart. There, at one mean-value k-point, away from Γ, VASP relaxed nine defect structures with PBEsol, and then, with r²SCAN+rVV10, the best at each charge that the defect held. A relaxation stops, often at its first step in the second functional, once it is predicted to gain under 4 meV more in the first or 8 meV in the second, and that gain is counted. One that runs out of steps may have up to 50 meV left. The size correction (after Kumagai and Oba) uses a static permittivity of 12 to 30 by axis.", "This Mg has no valence electron left to give once the defect's charge is −1, so at +1 the further holes are on the host's atoms. Only the nearest neighbours are listed, so longer bonds may be left out.", "The remaining notes are on the crystal's structure and ground state.", "The gap in r²SCAN+rVV10 is typically 20 to 30% too narrow, by our tests."], "values": {"host_band_gap_eV": 1.66, "stable_charges": [1, -1], "transition_levels": [{"charges": "+1/-1", "above_valence_band_eV": 0.78, "below_conduction_band_eV": 0.88}]}, "structure": {"cell": {"a": 9.501, "b": 3.68, "c": 13.216}, "sites": [["In", "4c", 0.1467, 0.25, 0.0414], ["As", "4c", 0.0479, 0.25, 0.634], ["S", "4c", 0.0011, 0.25, 0.8794], ["S", "4c", 0.1583, 0.25, 0.4807], ["S", "4c", 0.3162, 0.25, 0.2001]], "relaxed_in": "r²SCAN+rVV10", "starting_structure": "a guess, made by putting other elements into another crystal's structure, and relaxing or resizing it with learned potentials"}, "ground_state": {"method": "r²SCAN+rVV10", "program": "our DFT code", "energy_above_hull_meV_per_atom": 43, "magnetic_order": "none"}, "notes_on_the_results": {"notes": ["VASP then ran HSE06 on four of the defect's structures and on the perfect cell, with the atoms held. Those are the states that were stable in r²SCAN or might become so, and the hybrid hasn't tested any other charge. The valence-band top is the perfect cell's highest level, moved by r²SCAN's step from its k-point to the true top, and the gap of 1.7 eV is HSE06's by our DFT code.", "As the Fermi level rises through the gap, the defect's charge goes from +1 to −1. (+1/−1) lies 0.78 eV above the valence-band top and 0.88 eV below the conduction-band bottom. It takes more than one electron at once (negative U), and there the charge 0 lies 0.42 eV higher.", "Counting from the valence-band top, the study from r²SCAN+rVV10's energies, in the same gap, has (+1/−1) at 0.66 eV.", "At a charge of −1, it has 6 S at 2.50 to 2.71 Å, where In had 6 S at 2.54 to 2.73 Å. At a charge of +1, it has 6 S at 2.51 to 2.67 Å, where In had 6 S at 2.54 to 2.73 Å, and lies 0.5 Å off the site, and 2 S atoms have moved 0.8 Å off their sites, and two S have formed a bond of 2.10 Å.", "The remaining notes are on the crystal's structure and ground state.", "An estimate puts this formula's other structure higher. It rests on a stored DFT result in our DFT code's r²SCAN, shifted by a fit to the scale of our DFT code's r²SCAN+rVV10. Only the shift depends on a structure that a learned potential relaxed."], "on_the_method": {"known_error": "Only two deep acceptors' levels were checked, which were 0.06 and 0.13 eV deeper than measured."}}, "run_times": {"this_property": ["Our DFT code, r²SCAN single point, 2 runs (20 atoms): 17 s (20 k-points) and 25 s (84 k-points) on 4 vCPUs (AMD EPYC).", "Our DFT code, r²SCAN single point with band energies (20 atoms, 20 k-points, bands at 68 k-points): 10 s on 16 vCPUs (AMD EPYC).", "Our DFT code, r²SCAN single point with band energies, 3 runs (20 atoms, 20 k-points): from 14 s (bands at 7 k-points) to 28 s (bands at 18 k-points) on 4 vCPUs (AMD EPYC), summing to 58 s.", "Our DFT code, HSE06 single point with band energies (20 atoms, 32 k-points, bands at 3 k-points): 3.2 min on 32 vCPUs (Intel Xeon).", "Our DFT code, r²SCAN single point with band energies (20 atoms, 48 k-points, bands at 4 k-points): 23 s on 4 vCPUs (Intel Xeon).", "Our DFT code, r²SCAN DFPT Γ-point phonons, permittivity and Born charges with their ground state (20 atoms, 60 k-points, further k-points of its own for the field's response): 4.6 min on 16 vCPUs (Intel Xeon).", "pydefect, finite-size charge corrections, 16 runs: 2 to 5 s each on 4 vCPUs, summing to 43 s.", "Its runs, timed or not, include those on the perfect crystal, and the semilocal search for the defect's structures."]}}